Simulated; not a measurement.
{"formula": "HfS2", "space_group": "P-3m1", "property": "a dopant's or impurity's charge states, levels and formation energy", "of": {"defect": "interstitial Mg"}, "series": ["Guests between the atoms in HfS2 (P-3m1)", "Mg between the atoms in different crystals"], "results": {"r²SCAN+rVV10": {"method": {"name": "r²SCAN+rVV10 supercell at one k-point, searched from several starting structures in PBEsol, corrected for its size, and set against HSE06's band edges, with the energies of the states that are stable or nearly so from a larger supercell of 108 atoms at four k-points", "program": "VASP 6.6.1 for the supercells and the alignment of the band edges, and our DFT code for the host's permittivities, gap in HSE06 and competing phases, with our own scripts for the search, the relaxations and the size correction", "known_error": "As it's run here, against 10 measured levels of interstitials (all in Si or Ge), this method was 0.08 eV off on average, or 7% of the gap (18% at worst), where guessing mid-gap is 27% off. Any that it didn't find in the gap (2) count as at its edge. That passed our mark. The tests of the method as it's run here weren't blind: the calculation, and our rules for which values count, were refined after results on those cases had been seen, though nothing was fitted to them. Formation energies were checked only for 8 interstitial 3d metals in Si, and were 0.43 eV (16%) from measured ones on average, and mostly too low.", "formation_energies": "They are VASP's, all shifted by under 0.01 eV, which is our DFT code's difference from it on single points at a charge of +2, each with its own elements. That is because VASP's PAW files here are lighter."}, "values": {"host_band_gap_in_HSE06_eV": 1.85, "stable_charges": [2, 1, 0], "further_charges_may_be_stable": true, "transition_levels": [{"charges": "+2/+1", "rests_on": "a hydrogen-like model with r²SCAN's band mass", "above_valence_band_eV": 1.76, "below_conduction_band_eV": 0.1, "kind": "shallow donor"}, {"charges": "+1/0", "rests_on": "a hydrogen-like model with r²SCAN's band mass", "above_valence_band_eV": 1.83, "below_conduction_band_eV": 0.02, "kind": "shallow donor"}], "formation_energy_with_fermi_level_at_valence_band_top_eV": {"+2": -3.01, "+1": -1.25, "0": 0.58}, "formation_energy_with_fermi_level_in_mid_gap_eV": -1.16, "growth_for_these_energies": {"favours_the_defect": "most", "chemical_potentials_from_elements_at_0_K_eV": {"Mg": -1.58}, "in_equilibrium_with": ["solid MgS from the Materials Project", "solid Hf₃S₅ (structure from our own calculations)"]}}, "bader_charges": {"method": "Bader's partition of r²SCAN+rVV10's density in our DFT code, on VASP's structures and spins, in units of e. They are usually much smaller than formal charges.", "by_the_cell's_charge": {"+2": {"guest": 1.71, "nearest_neighbours": [{"element": "S", "count": 6, "mean_charge": -1.24, "in_the_perfect_crystal": -1.12}]}}}, "second_code": {"method": "Our DFT code repeated the stable states in r²SCAN+rVV10 as single points on VASP's structures and spins, with its own PAW files and its own energies of the elements. It then searched each for a lower electronic state, with the spin free and the atoms held. The structures, the band edges, any change in a larger supercell and any hydrogen-like estimate are taken from the first calculation, so those aren't checked.", "formation_energy_from_the_elements_in_mid_gap": {"VASP_eV": -2.74, "dft_eV": -2.73, "difference_as_percent": 0.1}, "search_by_charge": {"+2": "It found no state more than 0.05 eV lower."}}}, "HSE06": {"method": {"name": "HSE06 supercell at one k-point, with the atoms relaxed from where r²SCAN+rVV10 left them after a search in PBEsol, and corrected for its size, with r²SCAN+rVV10's changes of energy in a larger supercell of 108 atoms at four k-points", "program": "Our DFT code, after the semilocal runs in VASP 6.6.1, with our own scripts for the search, the relaxations and the size correction", "known_error": "As it's run here, against 9 measured levels of interstitials (all in Si or Ge), this method was 0.13 eV off on average, or 12% of the gap (28% at worst), where guessing mid-gap is 26% off. Any that it didn't find in the gap (2) count as at its edge. That missed our pass mark, since it lacked over a fifth of the levels. It gave no value for 1 more. The tests of the method as it's run here weren't blind: the calculation, and our rules for which values count, were refined after results on those cases had been seen, though nothing was fitted to them."}, "values": {"host_band_gap_eV": 1.86, "stable_charges": [2, 1, 0], "further_charges_may_be_stable": true, "transition_levels": [{"charges": "+2/+1", "rests_on": "a hydrogen-like model with r²SCAN's band mass", "above_valence_band_eV": 1.77, "below_conduction_band_eV": 0.1, "kind": "shallow donor"}, {"charges": "+1/0", "rests_on": "a hydrogen-like model with r²SCAN's band mass", "above_valence_band_eV": 1.84, "below_conduction_band_eV": 0.02, "kind": "shallow donor"}]}}, "DD-RSH-CAM": {"method": {"name": "DD-RSH-CAM supercell at one k-point, with the atoms relaxed from where r²SCAN+rVV10 left them after a search in PBEsol, and corrected for its size, with r²SCAN+rVV10's changes of energy in a larger supercell of 108 atoms at four k-points", "program": "Our DFT code, after the semilocal runs in VASP 6.6.1, with our own scripts for the search, the relaxations and the size correction", "known_error": "As it's run here, against 9 measured levels of interstitials (all in Si or Ge), this method was 0.23 eV off on average, or 20% of the gap (54% at worst), and mostly too high, where guessing mid-gap is 26% off. Any that it didn't find in the gap (2) count as at its edge. That missed our pass mark, since it lacked over a fifth of the levels. It gave no value for 1 more. The tests of the method as it's run here weren't blind: the calculation, and our rules for which values count, were refined after results on those cases had been seen, though nothing was fitted to them."}, "values": {"host_band_gap_eV": 2.07, "stable_charges": [2, 1, 0], "further_charges_may_be_stable": true, "transition_levels": [{"charges": "+2/+1", "rests_on": "a hydrogen-like model with r²SCAN's band mass", "above_valence_band_eV": 1.97, "below_conduction_band_eV": 0.1, "kind": "shallow donor"}, {"charges": "+1/0", "rests_on": "a hydrogen-like model with r²SCAN's band mass", "above_valence_band_eV": 2.04, "below_conduction_band_eV": 0.02, "kind": "shallow donor"}]}}}, "agreement": "The functionals r²SCAN+rVV10, HSE06 and DD-RSH-CAM agree that this defect can turn positive (a donor level), and that it is stable at a charge of +2, +1 and 0. A level counts here however deep it is, and needn't dope the crystal. Further charges may be stable in each. Of the levels that can be compared, (+2/+1) differs most: r²SCAN+rVV10, HSE06 and DD-RSH-CAM make it shallow by the same hydrogen-like model, and differ by under 1% of the gap. These results aren't independent: the hybrids start from r²SCAN+rVV10's structures and spins, or from each other's, and try no other charge, and r²SCAN+rVV10 takes HSE06's band edges.", "formation_energy_from_the_elements_in_mid_gap": {"about": "The guest comes from its element at 0 K, and any atom that it replaces returns to its own, so no compound limits their chemical potentials. The Fermi level is in the middle of HSE06's gap, and each method has its own lowest charge there. The elements have r²SCAN's structures and magnetic orders in each method, but for weak moments and moves worth under 0.05 eV, and any change that r²SCAN found in a larger supercell is added in each. Unless it's noted otherwise, the r²SCAN and rev-vdW-DF2 values are VASP's, shifted by our DFT code's difference from it on single points in r²SCAN. The HSE06 value comes from the same code and supercells as its levels, with no dispersion forces. The rev-vdW-DF2 value comes from single points in VASP on r²SCAN's structures and spins, at each charge within 0.5 eV of the lowest in r²SCAN. HSE06's and rev-vdW-DF2's formation energies haven't been checked against measurements.", "r²SCAN+rVV10": {"program": "VASP, shifted towards our DFT code", "charge": 2, "energy_eV": -2.73}, "HSE06": {"program": "our DFT code", "charge": 2, "energy_eV": -2.61, "by_charge_with_fermi_level_at_valence_band_top_eV": {"+2": -4.47}}, "rev-vdW-DF2": {"program": "VASP, shifted towards our DFT code", "charge": 2, "energy_eV": -2.56}, "agreement": {"on_the_sign": "they agree", "spread_eV": 0.17, "spread_as_percent_of_the_mean_size": 6}}, "explaining_quantities": {"about": "These are for the first supercell, and the charges that came out stable, except those whose energy is only an estimate. Each functional relaxes from the last one's structure, and stops once it's predicted to gain under 8 meV more (16 in r²SCAN, after its first step), so distances may be a few hundredths of an Å off its own minimum, or still the last one's. One k-point can split bonds that should be equal, by as much as 6% for a soft centre in a narrow gap, and so a splitting of that size doesn't show a real distortion. A guest's move off its site may be false too. Orbitals are Kohn–Sham ones at the supercell's one k-point, which misses the band edges, and count from that functional's own valence-band top with no correction for the cell's charge, so they aren't transition levels. The nearest atoms needn't all be bonded.", "host_band_edges_on_r²SCAN+rVV10's_structure_with_the_mean_potentials_aligned": {"r²SCAN+rVV10": {"valence_band_top_eV": 0.0, "conduction_band_bottom_eV": 1.35}, "HSE06": {"valence_band_top_eV": -0.3, "conduction_band_bottom_eV": 1.55}}, "host_static_permittivity_in_r²SCAN_principal_values": [5.4, 35.5, 35.5], "r²SCAN+rVV10": {"moments_and_shares": "within VASP's atomic spheres", "by_charge": {"+2": {"nearest_atoms_Å": {"S": [2.56, 2.56, 2.56, 2.56, 2.57, 2.57]}, "largest_move_of_a_host_atom_Å": 0.32, "the_cell's_moment_μB": 0, "highest_filled_orbital": {"eV": -0.29, "percent_on_the_guest": 0}, "lowest_empty_orbital": {"eV": 1.53, "percent_on_the_guest": 0}}}}, "HSE06": {"moments_and_shares": "Hirshfeld's and Voronoi's, in our DFT code", "by_charge": {"+2": {"nearest_atoms_Å": {"S": [2.56, 2.56, 2.56, 2.56, 2.56, 2.57]}, "largest_move_of_a_host_atom_Å": 0.33, "the_cell's_moment_μB": 0, "highest_filled_orbital": {"eV": -0.3, "percent_on_the_guest": 0}, "lowest_empty_orbital": {"eV": 2.08, "percent_on_the_guest": 1}}}}, "DD-RSH-CAM": {"moments_and_shares": "Hirshfeld's and Voronoi's, in our DFT code", "by_charge": {"+2": {"nearest_atoms_Å": {"S": [2.55, 2.55, 2.56, 2.56, 2.56, 2.56]}, "largest_move_of_a_host_atom_Å": 0.33, "the_cell's_moment_μB": 0, "highest_filled_orbital": {"eV": -0.3, "percent_on_the_guest": 0}, "lowest_empty_orbital": {"eV": 2.28, "percent_on_the_guest": 1}}}}}, "structure": {"host": {"relaxed_in": "r²SCAN+rVV10", "relaxed_by": "our DFT code", "cell": {"a": 3.63, "c": 5.88}, "sites": [["Hf", "1a", 0, 0, 0], ["S", "2d", "1/3", "2/3", 0.2446]], "starting_structure": "a calculated one from the Materials Project"}, "defect_in_r²SCAN+rVV10": {"supercell_vectors_Å": [[10.891, 0.0, 0.0], [5.446, 9.432, 0.0], [0.0, 0.0, 11.76]], "the_16_nearest_atoms_from_the_guest_by_charge_Å": {"+2": [["S", -1.75, 1.01, 1.58], ["S", 1.75, 1.01, 1.57], ["S", 1.75, -1.0, -1.58], ["S", -1.75, -1.0, -1.58], ["S", 0.0, -2.03, 1.58], ["S", 0.0, 2.03, -1.58], ["Hf", 0.0, -0.01, 3.26], ["Hf", 0.0, 0.01, -3.26], ["S", 0.0, 4.16, 1.5], ["S", 0.0, -4.16, -1.5], ["S", -3.61, -2.09, 1.5], ["S", 3.61, -2.09, 1.5], ["S", -3.61, 2.09, -1.5], ["S", 3.61, 2.09, -1.5], ["Hf", -1.81, 3.17, 2.96], ["Hf", 1.82, 3.17, 2.97]]}}}, "notes": {"on all the methods": ["Charges from +2 to 0 were calculated, in a supercell of 54 atoms whose images lie 10.9 Å apart. There, at one mean-value k-point, away from Γ, VASP relaxed 20 defect structures with PBEsol, and then, with r²SCAN+rVV10, the best at each charge that the defect held. A relaxation stops, often at its first step in the second functional, once it is predicted to gain under 4 meV more in the first or 8 meV in the second (16 after its first step), and that gain is counted. One that runs out of steps may have up to 50 meV left. The size correction (after Kumagai and Oba) uses a static permittivity of 5 to 36 by axis. Of the structures in PBEsol, 12 began from random places, at a charge of +2. Where PBEsol left other forms near the best there, the lowest few were relaxed in r²SCAN+rVV10 too. That stage found no clearly lower state that is counted.", "At a charge of +2, it has 6 S at 2.56 Å.", "No run was made at a negative charge, since the search stops where PBEsol shows no level of the defect's own for more electrons, so such a state isn't ruled out.", "Only its likeliest places and some random ones were calculated, so a lower one may have been missed.", "A guest that takes a host atom's site, and leaves that atom between the others, can count as this defect too, but the search often misses such forms. The values aren't compared with those of the two as separate defects, which may cost less.", "Only the nearest neighbours are listed, so longer bonds may be left out.", "Every value leaves out spin–orbit coupling, which in r²SCAN+rVV10 hardly changes the host's gap.", "The host was relaxed with its symmetry kept. On a coarser k-mesh that both codes took, VASP's gap with the supercell's PAW files differs from our DFT code's in HSE06 by −0.019 eV (−1.0%), and in DD-RSH-CAM by −0.070 eV (−3.4%). The conduction-band bottom is set by our DFT code's gap, so depths below it from VASP's cells would change by as much against VASP's own.", "DD-RSH-CAM's share of exact exchange comes from the electronic permittivity in r²SCAN, and wasn't made self-consistent. Fitted to the screening in the random-phase approximation on r²SCAN's bands, its inverse range is 1.31 Å⁻¹.", "The search can still miss a lower structure. In 91 settled defects of a random sample, twelve further random starting structures at each charge that they held lowered the least energy at some Fermi level by over 0.1 eV in 11, in r²SCAN's first supercell. The median of those falls was 0.4 eV (17% of the gap), and the largest 1.9 eV. Counting unstable charges too, 27 of 424 states fell by over 0.1 eV. This record's values include no such further random structures.", "To scale any error here, 0.1 eV is 5.4% of this crystal's gap in HSE06. The tests and other runs of ours that the methods' notes cite mostly used earlier builds of the programs."], "on r²SCAN+rVV10": ["Aligned by the mean electrostatic potential, HSE06's valence-band top lies 0.30 eV below r²SCAN+rVV10's, and its conduction-band bottom 0.20 eV above r²SCAN+rVV10's, whose gap is 1.35 eV with the supercell's settings. Unless it is said below, a deep level stays put while those edges move, so its depth changes by that edge's shift.", "With r²SCAN+rVV10, VASP also relaxed the states that are stable or nearly so in a larger supercell, of 108 atoms whose images lie 13.9 Å apart, and corrected them likewise. That changed their energies by +0.32 eV at +2. In that cell they and the perfect crystal were last relaxed with four k-points in place of one, which by itself changed their energies by up to 0.01 eV. The results include those changes, while the structures are the first cell's. Any other charge takes the change of the nearest one that was repeated. Counting from the valence-band top, the first cell alone gave (+2/+1) shallow, about 0.096 eV from the conduction-band bottom by a hydrogen-like model; (+1/0) shallow, about 0.024 eV from the conduction-band bottom by a hydrogen-like model. A still larger cell might move the formation energy by up to as much again, either way.", "The level (+2/+1) is shallow: no deeper state of its electron was found by a search that began in PBEsol, and a hydrogen-like model with a calculated band mass of 0.63 free-electron masses binds it by roughly 0.096 eV. The level (+1/0) is shallow: no deeper state of its electron was found by a search that began in PBEsol, and a hydrogen-like model with a calculated band mass of 0.63 free-electron masses binds it by roughly 0.024 eV.", "From its element at 0 K, whatever else that would form, it costs 1.58 eV less.", "With the Fermi level less than 1.51 eV above the valence-band top its energy is below zero, so it would form until it had pushed the Fermi level back.", "The chemical potentials rest on energies at 0 K in r²SCAN+rVV10, by our DFT code, of the elements, the host and any competing phases, each relaxed within its symmetry and searched for lower magnetic states in small cells. Those phases were picked from lists of known and predicted crystals by earlier calculations and learned potentials' estimates, so one may have been missed. Unmeasured cells that seem to be only the host with a little of the guest weren't counted.", "The potentials depend on a compound of which our lists have no measured structure. If it isn't really so stable, the defect would usually cost less."], "on HSE06": ["Our DFT code then relaxed the perfect cell and two of the defect's structures in HSE06, on the same lattice but without dispersion forces. The perfect cell's atoms moved by up to 0.01 Å, which gained 0.01 eV, and the defect's structures were given the same moves beforehand. The valence-band top and the gap of 1.86 eV are HSE06's by our DFT code for the crystal's own cell, whose atoms were relaxed likewise, but on a k-mesh and with its symmetry kept. That widened the gap by 0.01 eV.", "At each structure's end our DFT code searched for a lower electronic state, with the net spin free. The atoms were held in that search, so it can miss a state that is lower only once they have moved. For the states that count it found none more than 0.03 eV lower.", "With r²SCAN+rVV10, VASP also relaxed the states that are stable or nearly so in a larger supercell, of 108 atoms whose images lie 13.9 Å apart, and corrected them likewise. That changed their energies by +0.32 eV at +2. In that cell they and the perfect crystal were last relaxed with four k-points in place of one, which by itself changed their energies by up to 0.01 eV. HSE06 wasn't run in that cell, and its energies at those charges are given the same changes. Any other charge takes the change of the nearest one that was repeated.", "As the Fermi level rises through the gap, the defect's charge goes from +2 to +1, then 0. (+2/+1) is shallow: no deeper state of its electron was found, and a hydrogen-like model with a calculated band mass of 0.63 free-electron masses binds it by roughly 0.096 eV. (+1/0) is shallow: no deeper state of its electron was found, and a hydrogen-like model with a calculated band mass of 0.63 free-electron masses binds it by roughly 0.024 eV. No negative state was found to be stable in the gap.", "Counting from the valence-band top, the study from r²SCAN+rVV10's energies, in HSE06's gap of 1.85 eV on r²SCAN's structure, has (+2/+1) shallow, about 0.096 eV from the conduction-band bottom by a hydrogen-like model; (+1/0) shallow, about 0.024 eV from the conduction-band bottom by a hydrogen-like model.", "In HSE06 some of the charge is in a band at a charge of +1, so that state is left out.", "The defect's own relaxation in HSE06 gained 0.02 eV at +2.", "These further numbers aren't settled. A state at a charge of +1 isn't counted, since some of the charge is in a band. If it is counted, then by HSE06's own states, at +2 and +1, (+2/+1) lies 0.13 eV inside the conduction band. The energy of so spread an electron depends on the cell. At its one k-point, the perfect crystal's lowest empty level lies 0.24 eV above the conduction-band bottom, and the electron gains up to 0.11 eV by exchange with itself.", "A shallow level's depth isn't the hybrid's own, since the model takes the mass and permittivity that the study in r²SCAN used."], "on DD-RSH-CAM": ["Our DFT code then relaxed the perfect cell and two of the defect's structures in DD-RSH-CAM, on the same lattice but without dispersion forces. The perfect cell's atoms moved by up to 0.01 Å, which gained 0.02 eV, and the defect's structures were given the same moves beforehand. The valence-band top and the gap of 2.07 eV are DD-RSH-CAM's by our DFT code for the crystal's own cell, whose atoms were relaxed likewise, but on a k-mesh and with its symmetry kept. That hardly changed the gap. DD-RSH-CAM's share of exact exchange falls from 100% at short range to 13% at long range, which is the inverse of the crystal's electronic permittivity, and is half way between at 0.4 Å. Where a band edge is made of d levels whose shell isn't full, DD-RSH-CAM's gap can be far too wide: by 1 to 3 eV in the monoxides from MnO to NiO (Liu et al., 2020, J. Phys.: Condens. Matter 32, 015502). In our tests it is 0.7 eV too wide in TiO₂, whose shell is empty, and in LiCoO₂, whose cobalt has no moment, it is 6.5 eV where HSE06 gives 4.2.", "At each structure's end our DFT code searched for a lower electronic state, with the net spin free. The atoms were held in that search, so it can miss a state that is lower only once they have moved. For the states that count it found none more than 0.03 eV lower.", "With r²SCAN+rVV10, VASP also relaxed the states that are stable or nearly so in a larger supercell, of 108 atoms whose images lie 13.9 Å apart, and corrected them likewise. That changed their energies by +0.32 eV at +2. In that cell they and the perfect crystal were last relaxed with four k-points in place of one, which by itself changed their energies by up to 0.01 eV. DD-RSH-CAM wasn't run in that cell, and its energies at those charges are given the same changes. Any other charge takes the change of the nearest one that was repeated.", "As the Fermi level rises through the gap, the defect's charge goes from +2 to +1, then 0. (+2/+1) is shallow: no deeper state of its electron was found, and a hydrogen-like model with a calculated band mass of 0.63 free-electron masses binds it by roughly 0.096 eV. (+1/0) is shallow: no deeper state of its electron was found, and a hydrogen-like model with a calculated band mass of 0.63 free-electron masses binds it by roughly 0.024 eV. No negative state was found to be stable in the gap.", "Counting from the valence-band top, the study from r²SCAN+rVV10's energies, in HSE06's gap of 1.9 eV, has (+2/+1) shallow, about 0.096 eV from the conduction-band bottom by a hydrogen-like model; (+1/0) shallow, about 0.024 eV from the conduction-band bottom by a hydrogen-like model.", "In DD-RSH-CAM some of the charge is in a band at a charge of +1, so that state is left out.", "The defect's own relaxation in DD-RSH-CAM gained 0.01 eV at +2.", "These further numbers aren't settled. A state at a charge of +1 isn't counted, since some of the charge is in a band. If it is counted, then by DD-RSH-CAM's own states, at +2 and +1, (+2/+1) lies 0.01 eV inside the conduction band. The energy of so spread an electron depends on the cell. At its one k-point, the perfect crystal's lowest empty level lies 0.25 eV above the conduction-band bottom, and the electron gains up to 0.23 eV by exchange with itself.", "A shallow level's depth isn't the hybrid's own, since the model takes the mass and permittivity that the study in r²SCAN used."]}, "run_times": ["HSE06 single point, with a search for lower states, in our DFT code (54 atoms): 14 s on one H200.", "HSE06 relaxation, with a search for lower states, in our DFT code (54 atoms): 14 s on one H200.", "HSE06 band edges of the host in our DFT code (3 atoms): 7 s on 16 vCPUs (AMD EPYC).", "HSE06 relaxation of the host's own cell in our DFT code (3 atoms): 13 s on 8 vCPUs (Intel Xeon).", "HSE06 band edges of the host in our DFT code (3 atoms): 11 s on 8 vCPUs (AMD EPYC).", "HSE06 relaxation, with a search for lower states, in our DFT code, 2 runs (55 atoms): 861 to 1,053 s each on 8 vCPUs (AMD EPYC, Intel Xeon).", "DD-RSH-CAM single point, with a search for lower states, in our DFT code (54 atoms): 22 s on one H200.", "DD-RSH-CAM relaxation, with a search for lower states, in our DFT code (54 atoms): 13 s on one H200.", "DD-RSH-CAM band edges of the host in our DFT code (3 atoms): 7 s on 16 vCPUs (AMD EPYC).", "DD-RSH-CAM relaxation of the host's own cell in our DFT code (3 atoms): 11 s on 8 vCPUs (AMD EPYC).", "DD-RSH-CAM band edges of the host in our DFT code (3 atoms): 16 s on 8 vCPUs (Intel Xeon).", "DD-RSH-CAM relaxation, with a search for lower states, in our DFT code, 2 runs (55 atoms): 722 to 857 s each on 8 vCPUs (AMD EPYC, Intel Xeon).", "HSE06 single point of a reference in our DFT code (2 atoms): 17 s on 8 vCPUs (AMD EPYC).", "r²SCAN+rVV10 single point, with a search for lower states, in our DFT code, 2 runs (54 to 55 atoms): 37 to 112 s each on 8 vCPUs (AMD EPYC, Intel Xeon).", "r²SCAN+rVV10 single point of a reference in our DFT code (2 atoms): 8 s on 8 vCPUs (Intel Xeon)."]}